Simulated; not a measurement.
{"material": "amorphous Ti₀.₇Zr₀.₃O₂ on 4H-SiC", "family": "amorphous insulators on GaN and silicon carbide", "design": {"channel": "4H-SiC", "host": "Ti", "guest": "Zr", "share": 0.3, "nitrogen": 0}, "what": "one periodic stack of amorphous Ti₀.₇Zr₀.₃O₂ and 4H-SiC(0001), with two interfaces", "formula": "Ti23Zr10C120H24O78Si120", "method": "Quenched from the melt with the learned potential PET-MAD, and partly relaxed in r²SCAN with the channel's inner planes held. The barriers use this stack's line-up, HSE06 edges for the channel, and dielectric-dependent PBE0 edges for the vibrating glass. The channel is two mirrored halves, whose backs are capped with hydrogen and face each other across a gap.", "check_against_measurements": {"summary": "Barriers for holes were compared with 18 photoemission values from three groups, mostly of simple oxides on GaN. A change of insulator within one group's values was 0.63 eV off, against 1.03 eV for predicting no change, but among the metal oxides alone it was hardly better than predicting no change. Barriers for electrons failed the same check (1.6 eV off, no better than no change), and oxynitrides, the interface's own dipole and the other properties are unchecked.", "properties": {"barrier for holes": {"bar": "missed, with an error in a change of 0.63 eV, where 0.5 was allowed and predicting no change gives 1.03", "least_change_taken_as_resolved": "0.65 eV"}}, "failed": {"barrier for electrons": "an error in a change of 1.63 eV, against a bar of 0.50 and 1.60 for predicting no change"}}, "known_limit": "Against 12 measured cases on GaN and SiC, ten of this method's conduction edges were within about 0.8 eV, as often high as low. MgO's was about 3 eV too low, and that of an oxide of Al and Ti 1.5 eV too high. So a change in the barrier for electrons between insulators was no better than predicting none.", "caveats": ["By our own rule, a cell is partly crystallised if its cations' strongest Bragg peak is over half a perfect crystal's. Glassy ones have 0.15 to 0.4 of it, and some lie between.", "The hybrid's gaps of these glasses can miss those of real films by about 2 eV either way. Silica's is 9.9 eV against a measured 8.9 (Afanas'ev and Stesmans, 2000), and MgO's barriers on GaN are 2.3 eV for holes and 0.1 for electrons, against a measured 1.2 and 2.8 (Supardan and colleagues, 2019)."], "quench_ps": 13.8, "partly_crystallised": false, "strongest_bragg_peak_of_the_cations": 0.273, "barriers_ev": {"electrons": -0.597, "holes": 2.074}, "r2scan_gap_at_one_k_point_ev": 1.307, "largest_force_left_ev_angstrom": 0.179, "structure_from_learned_potential": {"lattice_angstrom": [[9.228, 5.328, 0.0], [-9.228, 5.328, 0.0], [0.0, 0.0, 44.694]], "sites_fractional": [["Si", 0.0016, 0.5051, 0.6132], ["Si", 0.1691, 0.835, 0.615], ["Si", 0.0034, 0.0065, 0.6134], ["Si", 0.1721, 0.3401, 0.6122], ["Si", 0.3364, 0.6705, 0.6136], ["Si", 0.3368, 0.172, 0.613], ["Si", 0.5013, 0.5016, 0.6149], ["Si", 0.6687, 0.8348, 0.614], ["Si", 0.5064, 0.0086, 0.6159], ["Si", 0.6723, 0.3393, 0.6132], ["Si", 0.8379, 0.671, 0.6133], ["Si", 0.8377, 0.1729, 0.615], ["C", 0.1699, 0.6704, 0.5995], ["C", 0.3361, 0.0023, 0.6009], ["C", 0.1688, 0.1705, 0.5988], ["C", 0.3384, 0.5051, 0.599], ["C", 0.5039, 0.8393, 0.6005], ["C", 0.5042, 0.3382, 0.5994], ["C", 0.6687, 0.6684, 0.6001], ["C", 0.8345, 0.0033, 0.6001], ["C", 0.6712, 0.1713, 0.5997], ["C", 0.8362, 0.5052, 0.5987], ["C", 0.0042, 0.8389, 0.5998], ["C", 0.0026, 0.3378, 0.5995], ["Si", 0.1672, 0.6673, 0.5572], ["Si", 0.3338, 1.0, 0.5577], ["Si", 0.1668, 0.167, 0.5568], ["Si", 0.3344, 0.5009, 0.5569], ["Si", 0.5008, 0.8348, 0.5576], ["Si", 0.5008, 0.3345, 0.5571], ["Si", 0.6666, 0.6665, 0.5573], ["Si", 0.8331, 0.0005, 0.5574], ["Si", 0.6674, 0.1671, 0.5574], ["Si", 0.8336, 0.5008, 0.5568], ["Si", 0.001, 0.8344, 0.5572], ["Si", 0.0, 0.334, 0.5572], ["C", 0.1667, 0.5, 0.5429], ["C", 0.3333, 0.8333, 0.5429], ["C", 0.1667, 1.0, 0.5429], ["C", 0.3333, 0.3333, 0.5429], ["C", 0.5, 0.6667, 0.5429], ["C", 0.5, 0.1667, 0.5429], ["C", 0.6667, 0.5, 0.5429], ["C", 0.8333, 0.8333, 0.5429], ["C", 0.6667, 1.0, 0.5429], ["C", 0.8333, 0.3333, 0.5429], ["C", 0.0, 0.6667, 0.5429], ["C", 0.0, 0.1667, 0.5429], ["Si", 0.1667, 0.5, 0.5005], ["Si", 0.3333, 0.8333, 0.5005], ["Si", 0.1667, 1.0, 0.5005], ["Si", 0.3333, 0.3333, 0.5005], ["Si", 0.5, 0.6667, 0.5005], ["Si", 0.5, 0.1667, 0.5005], ["Si", 0.6667, 0.5, 0.5005], ["Si", 0.8333, 0.8333, 0.5005], ["Si", 0.6667, 1.0, 0.5005], ["Si", 0.8333, 0.3333, 0.5005], ["Si", 0.0, 0.6667, 0.5005], ["Si", 0.0, 0.1667, 0.5005], ["C", 0.1667, 0.6667, 0.4864], ["C", 0.3333, 0.0, 0.4864], ["C", 0.1667, 0.1667, 0.4864], ["C", 0.3333, 0.5, 0.4864], ["C", 0.5, 0.8333, 0.4864], ["C", 0.5, 0.3333, 0.4864], ["C", 0.6667, 0.6667, 0.4864], ["C", 0.8333, 0.0, 0.4864], ["C", 0.6667, 0.1667, 0.4864], ["C", 0.8333, 0.5, 0.4864], ["C", 0.0, 0.8333, 0.4864], ["C", 0.0, 0.3333, 0.4864], ["Si", 0.1667, 0.6667, 0.4441], ["Si", 0.3333, 0.0, 0.4441], ["Si", 0.1667, 0.1667, 0.4441], ["Si", 0.3333, 0.5, 0.4441], ["Si", 0.5, 0.8333, 0.4441], ["Si", 0.5, 0.3333, 0.4441], ["Si", 0.6667, 0.6667, 0.4441], ["Si", 0.8333, 0.0, 0.4441], ["Si", 0.6667, 0.1667, 0.4441], ["Si", 0.8333, 0.5, 0.4441], ["Si", 0.0, 0.8333, 0.4441], ["Si", 0.0, 0.3333, 0.4441], ["C", 1.0, 0.5, 0.4302], ["C", 0.1667, 0.8333, 0.4302], ["C", 0.0, 0.0, 0.4302], ["C", 0.1667, 0.3333, 0.4302], ["C", 0.3333, 0.6667, 0.4302], ["C", 0.3333, 0.1667, 0.4302], ["C", 0.5, 0.5, 0.4302], ["C", 0.6667, 0.8333, 0.4302], ["C", 0.5, 1.0, 0.4302], ["C", 0.6667, 0.3333, 0.4302], ["C", 0.8333, 0.6667, 0.4302], ["C", 0.8333, 0.1667, 0.4302], ["Si", 1.0, 0.5, 0.3878], ["Si", 0.1667, 0.8333, 0.3878], ["Si", 0.0, 0.0, 0.3878], ["Si", 0.1667, 0.3333, 0.3878], ["Si", 0.3333, 0.6667, 0.3878], ["Si", 0.3333, 0.1667, 0.3878], ["Si", 0.5, 0.5, 0.3878], ["Si", 0.6667, 0.8333, 0.3878], ["Si", 0.5, 1.0, 0.3878], ["Si", 0.6667, 0.3333, 0.3878], ["Si", 0.8333, 0.6667, 0.3878], ["Si", 0.8333, 0.1667, 0.3878], ["C", 0.1667, 0.6667, 0.3737], ["C", 0.3333, 0.0, 0.3737], ["C", 0.1667, 0.1667, 0.3737], ["C", 0.3333, 0.5, 0.3737], ["C", 0.5, 0.8333, 0.3737], ["C", 0.5, 0.3333, 0.3737], ["C", 0.6667, 0.6667, 0.3737], ["C", 0.8333, 0.0, 0.3737], ["C", 0.6667, 0.1667, 0.3737], ["C", 0.8333, 0.5, 0.3737], ["C", 0.0, 0.8333, 0.3737], ["C", 0.0, 0.3333, 0.3737], ["H", 0.1667, 0.6667, 0.3498], ["H", 0.3333, 0.0, 0.3498], ["H", 0.1667, 0.1667, 0.3498], ["H", 0.3333, 0.5, 0.3498], ["H", 0.5, 0.8333, 0.3498], ["H", 0.5, 0.3333, 0.3498], ["H", 0.6667, 0.6667, 0.3498], ["H", 0.8333, 0.0, 0.3498], ["H", 0.6667, 0.1667, 0.3498], ["H", 0.8333, 0.5, 0.3498], ["H", 0.0, 0.8333, 0.3498], ["H", 0.0, 0.3333, 0.3498], ["Si", 0.9992, 0.5069, 0.9996], ["Si", 0.1615, 0.8328, 0.9998], ["Si", 0.9931, 0.9996, 0.9994], ["Si", 0.1617, 0.3334, 0.9995], ["Si", 0.3309, 0.6726, 0.0003], ["Si", 0.3278, 0.1661, 0.9999], ["Si", 0.4942, 0.4974, 0.9992], ["Si", 0.6649, 0.8344, 0.0014], ["Si", 0.5002, 0.0003, 0.0005], ["Si", 0.662, 0.3316, 0.9992], ["Si", 0.8264, 0.6648, 0.0006], ["Si", 0.8303, 0.1673, 0.0002], ["C", 0.1642, 0.6693, 0.0149], ["C", 0.3307, 1.0, 0.0131], ["C", 0.1616, 0.1659, 0.0138], ["C", 0.3295, 0.5014, 0.0129], ["C", 0.4988, 0.8347, 0.0149], ["C", 0.4965, 0.3321, 0.0137], ["C", 0.6605, 0.6639, 0.0142], ["C", 0.8312, 0.0024, 0.0149], ["C", 0.6647, 0.1681, 0.014], ["C", 0.8284, 0.4985, 0.0137], ["C", 0.9949, 0.8332, 0.0136], ["C", 0.9972, 0.3364, 0.0131], ["Si", 0.1662, 0.6671, 0.0565], ["Si", 0.3328, 0.9999, 0.0559], ["Si", 0.1656, 0.1663, 0.0561], ["Si", 0.3328, 0.5003, 0.0558], ["Si", 0.4998, 0.8336, 0.0567], ["Si", 0.4996, 0.3332, 0.0561], ["Si", 0.6654, 0.6658, 0.0564], ["Si", 0.8334, 0.0007, 0.0566], ["Si", 0.6665, 0.167, 0.0563], ["Si", 0.8324, 0.4995, 0.0561], ["Si", 0.9992, 0.8334, 0.0561], ["Si", 0.9998, 0.3341, 0.0559], ["C", 0.1667, 0.5, 0.0703], ["C", 0.3333, 0.8333, 0.0703], ["C", 0.1667, 1.0, 0.0703], ["C", 0.3333, 0.3333, 0.0703], ["C", 0.5, 0.6667, 0.0703], ["C", 0.5, 0.1667, 0.0703], ["C", 0.6667, 0.5, 0.0703], ["C", 0.8333, 0.8333, 0.0703], ["C", 0.6667, 1.0, 0.0703], ["C", 0.8333, 0.3333, 0.0703], ["C", 0.0, 0.6667, 0.0703], ["C", 0.0, 0.1667, 0.0703], ["Si", 0.1667, 0.5, 0.1127], ["Si", 0.3333, 0.8333, 0.1127], ["Si", 0.1667, 1.0, 0.1127], ["Si", 0.3333, 0.3333, 0.1127], ["Si", 0.5, 0.6667, 0.1127], ["Si", 0.5, 0.1667, 0.1127], ["Si", 0.6667, 0.5, 0.1127], ["Si", 0.8333, 0.8333, 0.1127], ["Si", 0.6667, 1.0, 0.1127], ["Si", 0.8333, 0.3333, 0.1127], ["Si", 0.0, 0.6667, 0.1127], ["Si", 0.0, 0.1667, 0.1127], ["C", 0.1667, 0.6667, 0.1268], ["C", 0.3333, 0.0, 0.1268], ["C", 0.1667, 0.1667, 0.1268], ["C", 0.3333, 0.5, 0.1268], ["C", 0.5, 0.8333, 0.1268], ["C", 0.5, 0.3333, 0.1268], ["C", 0.6667, 0.6667, 0.1268], ["C", 0.8333, 0.0, 0.1268], ["C", 0.6667, 0.1667, 0.1268], ["C", 0.8333, 0.5, 0.1268], ["C", 0.0, 0.8333, 0.1268], ["C", 0.0, 0.3333, 0.1268], ["Si", 0.1667, 0.6667, 0.169], ["Si", 0.3333, 0.0, 0.169], ["Si", 0.1667, 0.1667, 0.169], ["Si", 0.3333, 0.5, 0.169], ["Si", 0.5, 0.8333, 0.169], ["Si", 0.5, 0.3333, 0.169], ["Si", 0.6667, 0.6667, 0.169], ["Si", 0.8333, 0.0, 0.169], ["Si", 0.6667, 0.1667, 0.169], ["Si", 0.8333, 0.5, 0.169], ["Si", 0.0, 0.8333, 0.169], ["Si", 0.0, 0.3333, 0.169], ["C", 1.0, 0.5, 0.183], ["C", 0.1667, 0.8333, 0.183], ["C", 0.0, 0.0, 0.183], ["C", 0.1667, 0.3333, 0.183], ["C", 0.3333, 0.6667, 0.183], ["C", 0.3333, 0.1667, 0.183], ["C", 0.5, 0.5, 0.183], ["C", 0.6667, 0.8333, 0.183], ["C", 0.5, 1.0, 0.183], ["C", 0.6667, 0.3333, 0.183], ["C", 0.8333, 0.6667, 0.183], ["C", 0.8333, 0.1667, 0.183], ["Si", 1.0, 0.5, 0.2253], ["Si", 0.1667, 0.8333, 0.2253], ["Si", 0.0, 0.0, 0.2253], ["Si", 0.1667, 0.3333, 0.2253], ["Si", 0.3333, 0.6667, 0.2253], ["Si", 0.3333, 0.1667, 0.2253], ["Si", 0.5, 0.5, 0.2253], ["Si", 0.6667, 0.8333, 0.2253], ["Si", 0.5, 1.0, 0.2253], ["Si", 0.6667, 0.3333, 0.2253], ["Si", 0.8333, 0.6667, 0.2253], ["Si", 0.8333, 0.1667, 0.2253], ["C", 0.1667, 0.6667, 0.2395], ["C", 0.3333, 0.0, 0.2395], ["C", 0.1667, 0.1667, 0.2395], ["C", 0.3333, 0.5, 0.2395], ["C", 0.5, 0.8333, 0.2395], ["C", 0.5, 0.3333, 0.2395], ["C", 0.6667, 0.6667, 0.2395], ["C", 0.8333, 0.0, 0.2395], ["C", 0.6667, 0.1667, 0.2395], ["C", 0.8333, 0.5, 0.2395], ["C", 0.0, 0.8333, 0.2395], ["C", 0.0, 0.3333, 0.2395], ["H", 0.1667, 0.6667, 0.2634], ["H", 0.3333, 0.0, 0.2634], ["H", 0.1667, 0.1667, 0.2634], ["H", 0.3333, 0.5, 0.2634], ["H", 0.5, 0.8333, 0.2634], ["H", 0.5, 0.3333, 0.2634], ["H", 0.6667, 0.6667, 0.2634], ["H", 0.8333, 0.0, 0.2634], ["H", 0.6667, 0.1667, 0.2634], ["H", 0.8333, 0.5, 0.2634], ["H", 0.0, 0.8333, 0.2634], ["H", 0.0, 0.3333, 0.2634], ["O", 0.3075, 0.3866, 0.7657], ["Zr", 0.8642, 0.4214, 0.8773], ["O", 0.8523, 0.1819, 0.6518], ["O", 0.8919, 0.757, 0.9141], ["Zr", 0.4659, 0.5615, 0.7903], ["O", 0.2633, 0.9316, 0.8644], ["O", 0.6559, 0.3222, 0.9615], ["O", 0.7135, 0.9862, 0.7533], ["O", 0.4918, 0.8379, 0.7062], ["O", 0.7631, 0.4122, 0.8369], ["O", 0.8459, 0.4977, 0.9184], ["Ti", 0.8998, 0.1229, 0.7404], ["O", 0.1993, 0.2004, 0.6971], ["O", 0.5382, 0.4628, 0.8234], ["O", 0.3427, 0.1872, 0.6488], ["Ti", 0.0773, 0.5445, 0.7987], ["O", 0.1555, 0.8161, 0.6519], ["O", 0.9081, 0.5276, 0.783], ["O", 0.6687, 0.8169, 0.6515], ["Ti", 0.8704, 0.7419, 0.8675], ["O", 0.8767, 0.2565, 0.7687], ["O", 0.7187, 0.1049, 0.811], ["O", 0.4157, 0.6533, 0.7538], ["Ti", 0.9769, 0.1864, 0.9305], ["O", 0.9034, 0.8054, 0.7631], ["O", 0.7632, 0.233, 0.7162], ["Ti", 0.0157, 0.6666, 0.6746], ["Ti", 0.0104, 0.6718, 0.9361], ["O", 0.1528, 0.2253, 0.9132], ["O", 0.1554, 0.6991, 0.8231], ["Zr", 0.4845, 0.6738, 0.6797], ["O", 0.131, 0.5209, 0.7606], ["Ti", 0.2021, 0.4391, 0.8507], ["Zr", 0.9235, 0.4344, 0.7354], ["O", 0.008, 0.382, 0.823], ["Ti", 0.3552, 0.8394, 0.9362], ["O", 0.1551, 0.8279, 0.963], ["O", 0.3606, 0.4881, 0.7033], ["O", 0.3351, 0.6863, 0.8661], ["Ti", 0.7205, 0.4657, 0.8021], ["O", 0.3336, 0.7028, 0.9645], ["Zr", 0.9476, 0.1821, 0.8069], ["O", 0.8842, 0.2673, 0.9112], ["Ti", 0.6441, 0.9125, 0.8312], ["O", 0.4814, 0.9856, 0.7632], ["O", 0.6522, 0.2471, 0.8894], ["Zr", 0.6212, 0.1996, 0.6813], ["O", 0.6867, 0.5411, 0.8788], ["O", 0.1574, 0.3232, 0.9627], ["O", 0.5448, 0.9847, 0.8551], ["Ti", 0.9346, 0.8752, 0.7999], ["O", 0.9943, 0.5184, 0.6495], ["O", 0.9955, 0.0139, 0.6507], ["O", 0.0091, 0.9361, 0.8677], ["Zr", 0.6651, 0.1788, 0.9326], ["Ti", 0.3705, 0.3094, 0.6803], ["Ti", 0.5012, 0.6983, 0.8869], ["O", 0.1309, 0.2314, 0.8418], ["O", 0.8434, 0.0075, 0.9151], ["Ti", 0.8113, 0.8555, 0.9371], ["O", 0.5231, 0.0308, 0.6523], ["O", 0.9734, 0.9955, 0.9627], ["O", 0.5109, 0.0039, 0.9638], ["Zr", 0.6648, 0.5252, 0.9274], ["O", 0.6207, 0.683, 0.9182], ["O", 0.4496, 0.0373, 0.9143], ["Ti", 0.1907, 0.7303, 0.8637], ["O", 0.8469, 0.9707, 0.8211], ["O", 0.3894, 0.2027, 0.8591], ["O", 0.6839, 0.3443, 0.6496], ["Ti", 0.1723, 0.0682, 0.8489], ["O", 0.1262, 0.9908, 0.8128], ["O", 0.4692, 0.3585, 0.9121], ["O", 0.0066, 0.5374, 0.9637], ["O", 0.388, 0.4852, 0.8722], ["Ti", 0.5189, 0.8525, 0.7449], ["O", 0.492, 0.5003, 0.6521], ["O", 0.4743, 0.8116, 0.9138], ["O", 0.6789, 0.8399, 0.9656], ["Ti", 0.5042, 0.4071, 0.863], ["O", 0.9773, 0.654, 0.8694], ["Ti", 0.4648, 0.0748, 0.8739], ["O", 0.7801, 0.5004, 0.728], ["O", 0.1757, 0.7325, 0.9129], ["O", 0.178, 0.3409, 0.6487], ["O", 0.8267, 0.17, 0.9633], ["O", 0.2816, 0.5224, 0.816], ["Zr", 0.8482, 0.8438, 0.6792], ["O", 0.8942, 0.0265, 0.7052], ["O", 0.6558, 0.7984, 0.863], ["O", 0.3181, 0.1735, 0.9631], ["Ti", 0.2517, 0.4618, 0.7381], ["O", 0.6497, 0.5738, 0.7718], ["O", 0.8464, 0.7173, 0.8248], ["Zr", 0.0309, 0.2092, 0.6781], ["O", 0.3477, 0.6724, 0.65], ["O", 0.4928, 0.2627, 0.6995], ["Ti", 0.6593, 0.1387, 0.7743], ["O", 0.0804, 0.4793, 0.8741], ["O", 0.6339, 0.2908, 0.783], ["Ti", 0.3132, 0.3046, 0.9381], ["O", 0.484, 0.4762, 0.9625], ["O", 0.0464, 0.314, 0.7205], ["O", 0.6756, 0.7129, 0.7086], ["O", 0.0008, 0.1033, 0.771], ["O", 0.5499, 0.7785, 0.8044], ["O", 0.0554, 0.5842, 0.7061], ["Ti", 0.7754, 0.6596, 0.7365], ["O", 0.8536, 0.6841, 0.6503], ["O", 0.8183, 0.6612, 0.9638], ["O", 0.9417, 0.7608, 0.7038]]}, "structure_after_r2scan": {"lattice_angstrom": [[9.228, 5.328, 0.0], [-9.228, 5.328, 0.0], [0.0, 0.0, 44.694]], "sites_fractional": [["Si", 0.0011, 0.5023, 0.6126], ["Si", 0.1685, 0.8321, 0.6145], ["Si", 0.0024, 0.0031, 0.6129], ["Si", 0.1708, 0.3373, 0.6116], ["Si", 0.3361, 0.6677, 0.6133], ["Si", 0.336, 0.1691, 0.6124], ["Si", 0.5003, 0.498, 0.6143], ["Si", 0.6681, 0.8316, 0.6139], ["Si", 0.5057, 0.0054, 0.6151], ["Si", 0.6714, 0.3361, 0.6127], ["Si", 0.8375, 0.668, 0.6128], ["Si", 0.8368, 0.1701, 0.6145], ["C", 0.1698, 0.668, 0.5994], ["C", 0.3354, 0.9998, 0.6006], ["C", 0.1682, 0.168, 0.5987], ["C", 0.3374, 0.5025, 0.5988], ["C", 0.5035, 0.8365, 0.6004], ["C", 0.5035, 0.3353, 0.5991], ["C", 0.6682, 0.6656, 0.6], ["C", 0.8336, 0.0005, 0.6], ["C", 0.6706, 0.1689, 0.5994], ["C", 0.8355, 0.5024, 0.5985], ["C", 0.0037, 0.8362, 0.5996], ["C", 0.0019, 0.3355, 0.5992], ["Si", 0.1673, 0.6669, 0.5571], ["Si", 0.3335, 0.9994, 0.5576], ["Si", 0.1666, 0.1665, 0.5567], ["Si", 0.3342, 0.5005, 0.5568], ["Si", 0.5009, 0.8343, 0.5575], ["Si", 0.5008, 0.3341, 0.557], ["Si", 0.6666, 0.666, 0.5573], ["Si", 0.8328, 1.0, 0.5573], ["Si", 0.6674, 0.1667, 0.5572], ["Si", 0.8334, 0.5003, 0.5567], ["Si", 0.0009, 0.834, 0.5571], ["Si", 0.9998, 0.3336, 0.557], ["C", 0.1667, 0.5, 0.5429], ["C", 0.3333, 0.8333, 0.5429], ["C", 0.1667, 1.0, 0.5429], ["C", 0.3333, 0.3333, 0.5429], ["C", 0.5, 0.6667, 0.5429], ["C", 0.5, 0.1667, 0.5429], ["C", 0.6667, 0.5, 0.5429], ["C", 0.8333, 0.8333, 0.5429], ["C", 0.6667, 1.0, 0.5429], ["C", 0.8333, 0.3333, 0.5429], ["C", 0.0, 0.6667, 0.5429], ["C", 0.0, 0.1667, 0.5429], ["Si", 0.1667, 0.5, 0.5005], ["Si", 0.3333, 0.8333, 0.5005], ["Si", 0.1667, 1.0, 0.5005], ["Si", 0.3333, 0.3333, 0.5005], ["Si", 0.5, 0.6667, 0.5005], ["Si", 0.5, 0.1667, 0.5005], ["Si", 0.6667, 0.5, 0.5005], ["Si", 0.8333, 0.8333, 0.5005], ["Si", 0.6667, 1.0, 0.5005], ["Si", 0.8333, 0.3333, 0.5005], ["Si", 0.0, 0.6667, 0.5005], ["Si", 0.0, 0.1667, 0.5005], ["C", 0.1667, 0.6667, 0.4864], ["C", 0.3333, 0.0, 0.4864], ["C", 0.1667, 0.1667, 0.4864], ["C", 0.3333, 0.5, 0.4864], ["C", 0.5, 0.8333, 0.4864], ["C", 0.5, 0.3333, 0.4864], ["C", 0.6667, 0.6667, 0.4864], ["C", 0.8333, 0.0, 0.4864], ["C", 0.6667, 0.1667, 0.4864], ["C", 0.8333, 0.5, 0.4864], ["C", 0.0, 0.8333, 0.4864], ["C", 0.0, 0.3333, 0.4864], ["Si", 0.1667, 0.6667, 0.4441], ["Si", 0.3333, 0.0, 0.4441], ["Si", 0.1667, 0.1667, 0.4441], ["Si", 0.3333, 0.5, 0.4441], ["Si", 0.5, 0.8333, 0.4441], ["Si", 0.5, 0.3333, 0.4441], ["Si", 0.6667, 0.6667, 0.4441], ["Si", 0.8333, 0.0, 0.4441], ["Si", 0.6667, 0.1667, 0.4441], ["Si", 0.8333, 0.5, 0.4441], ["Si", 0.0, 0.8333, 0.4441], ["Si", 0.0, 0.3333, 0.4441], ["C", 1.0, 0.5, 0.4302], ["C", 0.1667, 0.8333, 0.4302], ["C", 0.0, 0.0, 0.4302], ["C", 0.1667, 0.3333, 0.4302], ["C", 0.3333, 0.6667, 0.4302], ["C", 0.3333, 0.1667, 0.4302], ["C", 0.5, 0.5, 0.4302], ["C", 0.6667, 0.8333, 0.4302], ["C", 0.5, 1.0, 0.4302], ["C", 0.6667, 0.3333, 0.4302], ["C", 0.8333, 0.6667, 0.4302], ["C", 0.8333, 0.1667, 0.4302], ["Si", 1.0, 0.5, 0.3878], ["Si", 0.1667, 0.8333, 0.3878], ["Si", 0.0, 0.0, 0.3878], ["Si", 0.1667, 0.3333, 0.3878], ["Si", 0.3333, 0.6667, 0.3878], ["Si", 0.3333, 0.1667, 0.3878], ["Si", 0.5, 0.5, 0.3878], ["Si", 0.6667, 0.8333, 0.3878], ["Si", 0.5, 1.0, 0.3878], ["Si", 0.6667, 0.3333, 0.3878], ["Si", 0.8333, 0.6667, 0.3878], ["Si", 0.8333, 0.1667, 0.3878], ["C", 0.1667, 0.6667, 0.3737], ["C", 0.3333, 0.0, 0.3737], ["C", 0.1667, 0.1667, 0.3737], ["C", 0.3333, 0.5, 0.3737], ["C", 0.5, 0.8333, 0.3737], ["C", 0.5, 0.3333, 0.3737], ["C", 0.6667, 0.6667, 0.3737], ["C", 0.8333, 0.0, 0.3737], ["C", 0.6667, 0.1667, 0.3737], ["C", 0.8333, 0.5, 0.3737], ["C", 0.0, 0.8333, 0.3737], ["C", 0.0, 0.3333, 0.3737], ["H", 0.1667, 0.6667, 0.3498], ["H", 0.3333, 0.0, 0.3498], ["H", 0.1667, 0.1667, 0.3498], ["H", 0.3333, 0.5, 0.3498], ["H", 0.5, 0.8333, 0.3498], ["H", 0.5, 0.3333, 0.3498], ["H", 0.6667, 0.6667, 0.3498], ["H", 0.8333, 0.0, 0.3498], ["H", 0.6667, 0.1667, 0.3498], ["H", 0.8333, 0.5, 0.3498], ["H", 0.0, 0.8333, 0.3498], ["H", 0.0, 0.3333, 0.3498], ["Si", 0.0, 0.5034, 0.9997], ["Si", 0.1621, 0.8298, 0.9995], ["Si", 0.9942, 0.9977, 0.9993], ["Si", 0.1624, 0.3303, 0.9993], ["Si", 0.3312, 0.6687, 0.0005], ["Si", 0.3283, 0.1631, 0.0], ["Si", 0.4941, 0.4943, 0.999], ["Si", 0.6655, 0.8314, 0.0008], ["Si", 0.5, 0.997, 0.0004], ["Si", 0.6623, 0.3287, 0.9992], ["Si", 0.8271, 0.6619, 0.0004], ["Si", 0.8302, 0.164, 0.9999], ["C", 0.1648, 0.6667, 0.0148], ["C", 0.3309, 0.9972, 0.0129], ["C", 0.1624, 0.1636, 0.0137], ["C", 0.3298, 0.4985, 0.0128], ["C", 0.4996, 0.8321, 0.0146], ["C", 0.4969, 0.3296, 0.0135], ["C", 0.661, 0.6615, 0.0138], ["C", 0.8312, 0.9996, 0.0146], ["C", 0.6648, 0.1653, 0.0138], ["C", 0.8291, 0.4962, 0.0134], ["C", 0.9957, 0.831, 0.0132], ["C", 0.9975, 0.3332, 0.0128], ["Si", 0.1662, 0.6668, 0.0565], ["Si", 0.3327, 0.9993, 0.0559], ["Si", 0.1655, 0.1659, 0.0561], ["Si", 0.3328, 0.4997, 0.0558], ["Si", 0.5001, 0.8332, 0.0565], ["Si", 0.4997, 0.3328, 0.056], ["Si", 0.6652, 0.6652, 0.0562], ["Si", 0.8332, 0.0001, 0.0564], ["Si", 0.6664, 0.1666, 0.0562], ["Si", 0.8323, 0.499, 0.056], ["Si", 0.9993, 0.833, 0.0559], ["Si", 0.9997, 0.3334, 0.0558], ["C", 0.1667, 0.5, 0.0703], ["C", 0.3333, 0.8333, 0.0703], ["C", 0.1667, 1.0, 0.0703], ["C", 0.3333, 0.3333, 0.0703], ["C", 0.5, 0.6667, 0.0703], ["C", 0.5, 0.1667, 0.0703], ["C", 0.6667, 0.5, 0.0703], ["C", 0.8333, 0.8333, 0.0703], ["C", 0.6667, 1.0, 0.0703], ["C", 0.8333, 0.3333, 0.0703], ["C", 0.0, 0.6667, 0.0703], ["C", 0.0, 0.1667, 0.0703], ["Si", 0.1667, 0.5, 0.1127], ["Si", 0.3333, 0.8333, 0.1127], ["Si", 0.1667, 1.0, 0.1127], ["Si", 0.3333, 0.3333, 0.1127], ["Si", 0.5, 0.6667, 0.1127], ["Si", 0.5, 0.1667, 0.1127], ["Si", 0.6667, 0.5, 0.1127], ["Si", 0.8333, 0.8333, 0.1127], ["Si", 0.6667, 1.0, 0.1127], ["Si", 0.8333, 0.3333, 0.1127], ["Si", 0.0, 0.6667, 0.1127], ["Si", 0.0, 0.1667, 0.1127], ["C", 0.1667, 0.6667, 0.1268], ["C", 0.3333, 0.0, 0.1268], ["C", 0.1667, 0.1667, 0.1268], ["C", 0.3333, 0.5, 0.1268], ["C", 0.5, 0.8333, 0.1268], ["C", 0.5, 0.3333, 0.1268], ["C", 0.6667, 0.6667, 0.1268], ["C", 0.8333, 0.0, 0.1268], ["C", 0.6667, 0.1667, 0.1268], ["C", 0.8333, 0.5, 0.1268], ["C", 0.0, 0.8333, 0.1268], ["C", 0.0, 0.3333, 0.1268], ["Si", 0.1667, 0.6667, 0.169], ["Si", 0.3333, 0.0, 0.169], ["Si", 0.1667, 0.1667, 0.169], ["Si", 0.3333, 0.5, 0.169], ["Si", 0.5, 0.8333, 0.169], ["Si", 0.5, 0.3333, 0.169], ["Si", 0.6667, 0.6667, 0.169], ["Si", 0.8333, 0.0, 0.169], ["Si", 0.6667, 0.1667, 0.169], ["Si", 0.8333, 0.5, 0.169], ["Si", 0.0, 0.8333, 0.169], ["Si", 0.0, 0.3333, 0.169], ["C", 1.0, 0.5, 0.183], ["C", 0.1667, 0.8333, 0.183], ["C", 0.0, 0.0, 0.183], ["C", 0.1667, 0.3333, 0.183], ["C", 0.3333, 0.6667, 0.183], ["C", 0.3333, 0.1667, 0.183], ["C", 0.5, 0.5, 0.183], ["C", 0.6667, 0.8333, 0.183], ["C", 0.5, 1.0, 0.183], ["C", 0.6667, 0.3333, 0.183], ["C", 0.8333, 0.6667, 0.183], ["C", 0.8333, 0.1667, 0.183], ["Si", 1.0, 0.5, 0.2253], ["Si", 0.1667, 0.8333, 0.2253], ["Si", 0.0, 0.0, 0.2253], ["Si", 0.1667, 0.3333, 0.2253], ["Si", 0.3333, 0.6667, 0.2253], ["Si", 0.3333, 0.1667, 0.2253], ["Si", 0.5, 0.5, 0.2253], ["Si", 0.6667, 0.8333, 0.2253], ["Si", 0.5, 1.0, 0.2253], ["Si", 0.6667, 0.3333, 0.2253], ["Si", 0.8333, 0.6667, 0.2253], ["Si", 0.8333, 0.1667, 0.2253], ["C", 0.1667, 0.6667, 0.2395], ["C", 0.3333, 0.0, 0.2395], ["C", 0.1667, 0.1667, 0.2395], ["C", 0.3333, 0.5, 0.2395], ["C", 0.5, 0.8333, 0.2395], ["C", 0.5, 0.3333, 0.2395], ["C", 0.6667, 0.6667, 0.2395], ["C", 0.8333, 0.0, 0.2395], ["C", 0.6667, 0.1667, 0.2395], ["C", 0.8333, 0.5, 0.2395], ["C", 0.0, 0.8333, 0.2395], ["C", 0.0, 0.3333, 0.2395], ["H", 0.1667, 0.6667, 0.2634], ["H", 0.3333, 0.0, 0.2634], ["H", 0.1667, 0.1667, 0.2634], ["H", 0.3333, 0.5, 0.2634], ["H", 0.5, 0.8333, 0.2634], ["H", 0.5, 0.3333, 0.2634], ["H", 0.6667, 0.6667, 0.2634], ["H", 0.8333, 0.0, 0.2634], ["H", 0.6667, 0.1667, 0.2634], ["H", 0.8333, 0.5, 0.2634], ["H", 0.0, 0.8333, 0.2634], ["H", 0.0, 0.3333, 0.2634], ["O", 0.3144, 0.3695, 0.7644], ["Zr", 0.8731, 0.4051, 0.8787], ["O", 0.85, 0.1777, 0.6514], ["O", 0.9057, 0.7491, 0.9136], ["Zr", 0.4707, 0.5418, 0.7896], ["O", 0.2677, 0.9153, 0.8624], ["O", 0.6564, 0.3179, 0.9612], ["O", 0.7124, 0.9703, 0.7522], ["O", 0.4896, 0.8242, 0.7074], ["O", 0.7795, 0.396, 0.8374], ["O", 0.8497, 0.4853, 0.9185], ["Ti", 0.8956, 0.1141, 0.7386], ["O", 0.1995, 0.1928, 0.6961], ["O", 0.5459, 0.4451, 0.8242], ["O", 0.3413, 0.182, 0.6483], ["Ti", 0.0716, 0.522, 0.7981], ["O", 0.1546, 0.8113, 0.6515], ["O", 0.9084, 0.5121, 0.7819], ["O", 0.6679, 0.8111, 0.6515], ["Ti", 0.8726, 0.7187, 0.8689], ["O", 0.8729, 0.2414, 0.7683], ["O", 0.7272, 0.0846, 0.8108], ["O", 0.4148, 0.635, 0.7541], ["Ti", 0.9813, 0.1711, 0.931], ["O", 0.9045, 0.7889, 0.7636], ["O", 0.7691, 0.2228, 0.7153], ["Ti", 0.0175, 0.6606, 0.6741], ["Ti", 0.0188, 0.6664, 0.9363], ["O", 0.1561, 0.2185, 0.913], ["O", 0.1591, 0.6765, 0.8227], ["Zr", 0.4836, 0.6654, 0.679], ["O", 0.1319, 0.5036, 0.7607], ["Ti", 0.1985, 0.4026, 0.8494], ["Zr", 0.9258, 0.4235, 0.7346], ["O", 0.0185, 0.3589, 0.8213], ["Ti", 0.3615, 0.8283, 0.9361], ["O", 0.156, 0.8216, 0.9625], ["O", 0.361, 0.4785, 0.7028], ["O", 0.3549, 0.69, 0.8657], ["Ti", 0.7255, 0.4522, 0.8046], ["O", 0.3338, 0.6927, 0.9645], ["Zr", 0.9521, 0.1576, 0.805], ["O", 0.888, 0.2515, 0.9104], ["Ti", 0.6477, 0.8921, 0.8304], ["O", 0.4832, 0.9722, 0.7644], ["O", 0.6555, 0.2337, 0.8894], ["Zr", 0.6256, 0.1918, 0.6802], ["O", 0.6905, 0.5239, 0.8789], ["O", 0.1599, 0.3174, 0.9624], ["O", 0.5532, 0.9742, 0.8539], ["Ti", 0.9363, 0.8409, 0.8014], ["O", 0.994, 0.514, 0.649], ["O", 0.9939, 0.0078, 0.6502], ["O", 0.0083, 0.9123, 0.8642], ["Zr", 0.6666, 0.1687, 0.9331], ["Ti", 0.3732, 0.3006, 0.6802], ["Ti", 0.5063, 0.6848, 0.8869], ["O", 0.1315, 0.2029, 0.8399], ["O", 0.8515, 0.9925, 0.9142], ["Ti", 0.8141, 0.8422, 0.9374], ["O", 0.5224, 0.025, 0.6517], ["O", 0.9769, 0.9944, 0.9623], ["O", 0.5102, 0.9975, 0.9635], ["Zr", 0.6673, 0.5084, 0.9282], ["O", 0.6335, 0.6723, 0.9175], ["O", 0.4536, 0.0205, 0.9132], ["Ti", 0.1971, 0.7084, 0.863], ["O", 0.8475, 0.9408, 0.8177], ["O", 0.3963, 0.1865, 0.858], ["O", 0.6826, 0.3389, 0.6493], ["Ti", 0.1807, 0.0365, 0.8472], ["O", 0.1339, 0.9659, 0.8107], ["O", 0.4712, 0.345, 0.9124], ["O", 0.0095, 0.5304, 0.9636], ["O", 0.3907, 0.4703, 0.8724], ["Ti", 0.5176, 0.8375, 0.7462], ["O", 0.4908, 0.4942, 0.6517], ["O", 0.4818, 0.7965, 0.9147], ["O", 0.6808, 0.834, 0.9647], ["Ti", 0.5056, 0.3902, 0.8642], ["O", 0.9831, 0.6364, 0.8696], ["Ti", 0.4735, 0.062, 0.8732], ["O", 0.7808, 0.4882, 0.7261], ["O", 0.1825, 0.7191, 0.9128], ["O", 0.1734, 0.3367, 0.6481], ["O", 0.8253, 0.1626, 0.9628], ["O", 0.2942, 0.4972, 0.8174], ["Zr", 0.8483, 0.8353, 0.679], ["O", 0.8904, 0.0181, 0.7036], ["O", 0.6602, 0.7801, 0.8621], ["O", 0.3186, 0.1659, 0.963], ["Ti", 0.2547, 0.4466, 0.738], ["O", 0.6528, 0.5566, 0.7715], ["O", 0.8423, 0.6797, 0.8249], ["Zr", 0.0306, 0.2019, 0.677], ["O", 0.3487, 0.6678, 0.6498], ["O", 0.4952, 0.2526, 0.6987], ["Ti", 0.6603, 0.1247, 0.7757], ["O", 0.093, 0.4686, 0.8721], ["O", 0.636, 0.2759, 0.7851], ["Ti", 0.3159, 0.299, 0.9389], ["O", 0.4827, 0.4699, 0.9621], ["O", 0.0474, 0.3052, 0.7196], ["O", 0.6758, 0.6994, 0.708], ["O", 0.0066, 0.099, 0.7675], ["O", 0.5528, 0.7616, 0.8031], ["O", 0.0558, 0.5758, 0.706], ["Ti", 0.7764, 0.646, 0.7358], ["O", 0.8546, 0.6791, 0.65], ["O", 0.8198, 0.6566, 0.9633], ["O", 0.9418, 0.7529, 0.7038]]}, "definitions": "The barrier for holes is the channel's valence edge less the insulator's, and that for electrons is the insulator's conduction edge less the channel's. By our own rule, the glass's valence edge passes over one filled level for every 20 anions, which in oxides usually puts it 0.2 to 0.7 eV under the highest, and with nitrogen can put it further. Its conduction edge passes over up to as many empty levels that are spread over fewer than ten atoms.", "run_times": ["r²SCAN and HSE06 on the channel's crystal (8 atoms): 8 s on 16 vCPUs (Intel Xeon).", "melt, quench and vibrations of the glass with PET-MAD, 6 runs (102 atoms): 931 to 2,815 s each on 4 vCPUs (AMD EPYC, Intel Xeon).", "r²SCAN relaxation of the glass in the DFT code, 6 runs (102 atoms): 165 to 732 s each on 16 vCPUs (AMD EPYC, Intel Xeon).", "levels of the glass in the DFT code, once with HSE06 and twice with dielectric-dependent PBE0, 6 runs (102 atoms): 257 to 531 s each on 16 vCPUs (AMD EPYC, Intel Xeon).", "melt and quench of the insulator on the channel with PET-MAD, 10 runs (279 atoms): 669 to 2,172 s each on 16 vCPUs (AMD EPYC, Intel Xeon).", "r²SCAN relaxation of the stack in the DFT code, 10 runs (375 atoms): 197 to 633 s each on 16 vCPUs (AMD EPYC, Intel Xeon)."]}